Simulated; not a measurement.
{"formula": "CaZnF4", "space_group": "I4_1/a", "property": "point defect", "of": {"defect": "Zn vacancy"}, "method": {"name": "r²SCAN supercell at one k-point, searched from several starting structures in PBEsol, corrected for its size, and set against HSE06's band edges", "program": "VASP 6.6.1, with our DFT code for the band edges and the permittivity, and pydefect 0.10.1 for the correction", "known_error": "This sort of defect wasn't checked systematically, but donors' levels deeper than 0.1 eV were 0.4 eV from measured ones on average, and anion vacancies' 0.6 eV; formation energies were 0.5 eV off for Schottky and Frenkel pairs, nearly all in halides, and a like calculation of neutral oxygen vacancies was 0.8 eV off."}, "notes": ["Charges from +2 to −2 were calculated, in a supercell of 60 atoms whose images lie 10.0 Å apart. There, at one mean-value k-point, away from Γ, VASP relaxed 29 defect structures with PBEsol, and then, with r²SCAN, the best at each charge that the defect held. A relaxation stops, often at its first step in the second functional, once it is predicted to gain under 4 meV more in the first or 8 meV in the second, and that gain is counted. One that runs out of steps may have up to 50 meV left. The size correction (after Kumagai and Oba) uses a static permittivity of 10.9 to 13.0 by axis.", "Only the nearest neighbours are listed, so longer bonds may be left out.", "The remaining notes are on the crystal's structure and ground state.", "The gap of a halide in r²SCAN is typically 25 to 35% too narrow, by our tests."], "caution": "Some of these results are doubtful; see the notes after them.", "values": {"stable_charges": null, "transition_levels": null, "formation_energy_with_fermi_level_at_valence_band_top_eV": null, "formation_energy_with_fermi_level_in_mid_gap_eV": null}, "structure": {"origin_choice": 2, "cell": {"a": 5.256, "c": 10.988}, "sites": [["Ca", "4a", 0, 0.25, 0.125], ["Zn", "4b", 0, 0.25, 0.625], ["F", "16f", 0.1795, 0.0095, 0.2857]], "relaxed_in": "r²SCAN", "starting_structure": "a measured one from the Crystallography Open Database"}, "ground_state": {"method": "r²SCAN", "program": "our DFT code", "energy_above_hull_meV_per_atom": 13, "magnetic_order": "none"}, "notes_on_the_results": {"notes": ["The band edges are HSE06's, by our DFT code, 7.8 eV apart. Aligned by the mean electrostatic potential, HSE06's valence-band top lies 1.22 eV below r²SCAN's, and its conduction-band bottom 0.50 eV above r²SCAN's, whose gap is 6.03 eV with the supercell's settings. Unless it is said below, a deep level stays put while those edges move, so its depth changes by that edge's shift.", "The defect's levels aren't settled, since at a charge of +2 the whole cell rearranged. Started from the same rearrangement, the perfect supercell gains nothing that matters in PBEsol, so the rearrangement is the defect's own, and reaches too far for this cell.", "The study goes on without counting those runs of the defect, so none of the numbers below is settled. As the Fermi level rises through the gap, the defect's charge goes from 0 to −1, then −2. (0/−1) lies 1.78 eV above the valence-band top and 5.97 eV below the conduction-band bottom. (−1/−2) lies 1.83 eV above the valence-band top and 5.93 eV below the conduction-band bottom.", "At a charge of −2, its 4 nearest F (at first 1.93 Å away) move about 0.25 Å outwards. At a charge of −1, with one unpaired electron and 96% of the atoms' spin on two F, its 4 nearest F (at first 1.93 Å away) move by up to 0.3 Å outwards and 0.1 Å inwards. At a charge of 0, one F atom nearby moves 2.5 Å, into the empty site, and then has 2 F at 1.70 Å.", "Formation energy, not settled: −0.61 eV with the Fermi level in mid-gap (3.54 eV at the valence-band top and −8.36 eV at the conduction-band bottom), under the conditions of growth that favour the defect most, with a chemical potential, counted from the element at 0 K, of −5.59 eV for Zn, in equilibrium with F₂ gas at 1000 K and 1 bar and solid ZnF₂ from the Materials Project. Under the conditions that favour it least, it costs 5.59 eV more. Where the energy is below zero, the defect would form until it had moved the Fermi level. These energies put the crystal 13 meV per atom above its competing phases of other formulas, which is within the functional's error, so it is taken as level with them, which narrows the chemical potentials' range or fixes them.", "At a charge of −1 the defect can capture an electron from the conduction-band bottom, which frees 5.93 eV. Its luminescence isn't settled, since its levels aren't, so these numbers are only for information. The atoms then move, by 8.0 amu^½ Å in mass-weighted distance, and give 3.52 eV to phonons, so the emission peaks at 2.41 eV. Of that relaxation, 0.83 eV is the correction for the cell's size, mostly for the ions' polarisation beyond it. The motion and its forces are only those within the cell. By the forces that set off that motion, the phonons' mean energy is 46 meV, and so the Huang–Rhys factor is 77. That makes the band 0.95 eV wide at half its height in the cold, and 1.12 eV at 300 K. The two states' parabolas cross 0.41 eV up, which is the classical barrier to capture without light. Any error in HSE06's gap passes into these energies.", "At a charge of +2 at least one starting structure didn't settle, or rearranged the whole cell, and is left out. At a charge of 0 or above, the vacancy's holes can bond the anions around it in many ways. So further starting structures brought those anions together, or moved one towards the empty site. The most promising new structures, if any, were also relaxed in r²SCAN, and count where it finds them clearly lower. A still lower one isn't ruled out.", "The remaining notes are on the crystal's structure and ground state.", "Learned potentials relaxed some other structures of this formula and put them higher, and DFT didn't calculate them, so one may still be lower."]}, "run_times": {"this_property": ["Our DFT code, r²SCAN single point (12 atoms, 75 k-points): 7 s on 4 vCPUs (AMD EPYC).", "Our DFT code, HSE06 single point (12 atoms, 32 k-points): 13 s on 16 vCPUs (AMD EPYC).", "Our DFT code, r²SCAN single point with band energies (12 atoms, 128 k-points, bands at 4 k-points): 6 s on 4 vCPUs (AMD EPYC).", "Our DFT code, r²SCAN DFPT Γ-point phonons, permittivity and Born charges with their ground state (12 atoms, 75 k-points, further k-points of its own for the field's response): 14 s on 16 vCPUs (AMD EPYC).", "pydefect, finite-size charge corrections, 28 runs: 2 to 4 s each on 4 vCPUs (Intel Xeon), summing to 65 s.", "Its runs, timed or not, include those on the perfect crystal, and any on an element, but not those behind its hull of competing phases."]}}